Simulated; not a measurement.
{"formula": "FeIr6Ga5", "space_group": "Immm", "property": "magnetic ground state among collinear orders", "method": {"name": "r²SCAN", "program": "dft", "known_error": "On metals of V to Ni other than oxides and halides in our tests, it told rightly whether a magnet has a net moment or is an antiferromagnet in 82 of 96, made strong magnets' net moments 14% too large on average, and gave moments to 13 of 22 that have no magnetic order. Its competing phases and elements may have used any of our builds. Put on one zero, their energies agreed within 0.13 meV per atom in nine of ten, but about one magnetic run in fifty ended in another state."}, "notes": ["The moments are spins alone, and a site's is that within a sphere whose radius is about 0.4 of its atom's shortest bond.", "A label such as Ir1 counts that element's sites, in the structure's order.", "The values with spin–orbit coupling rest on a further run, with no atom moved and the spins started along c. All the others leave it out.", "Moments that are too large can reverse the polarisation's sign, as they do in iron.", "r²SCAN puts the magnetic metals Cr, Fe and Co too low in energy beside many of their compounds, so one that has been made can seem unstable, most of all where that element is among its competing phases.", "In our tests r²SCAN made most magnetic metals' net moments too large, a few by over half. A weak moment can be several times too large, and even a large one may not be real."], "caution": "Some of these results are doubtful; see the notes after them.", "values": {"magnetic_order": "ferromagnetic", "kind_of_order_is_decided_in_this_method": true, "net_moment_μB_per_formula_unit": 4.48, "magnetisation_T": 0.32, "site_moments_μB": {"Fe": 3.37, "Ir1": 0.26, "Ir2": 0.15}, "spin_polarisation_at_fermi_level_percent": -38, "with_spin_orbit": {"sizes_of_spin_moments_μB": {"Fe": 3.36, "Ir": {"from": 0.14, "to": 0.24}}, "net_spin_moment_μB_per_formula_unit": 4.35}, "without_it_on_the_same_k_points": {"sizes_of_spin_moments_μB": {"Fe": 3.37, "Ir": {"from": 0.15, "to": 0.26}}, "net_spin_moment_μB_per_formula_unit": 4.44}, "list_of_orders": [{"order": "parallel spins", "energy_meV_per_magnetic_atom": 0}, {"order": "spins opposed in none of the Fe–Fe pairs at 4.27 Å, none at 6.04 Å and 1/3 at 7.40 Å", "energy_meV_per_magnetic_atom": 9.7}, {"order": "spins opposed in none of the Fe–Fe pairs at 4.27 Å, none at 6.04 Å and 2/3 at 7.40 Å", "energy_meV_per_magnetic_atom": 15.7}, {"order": "spins opposed in all of the Fe–Fe pairs at 4.27 Å, none at 6.04 Å and 2/3 at 7.40 Å", "energy_meV_per_magnetic_atom": 28}]}, "structure": {"cell": {"a": 4.275, "b": 6.027, "c": 12.827}, "sites": [["Fe", "2a", 0, 0, 0], ["Ir", "4h", 0, 0.2478, 0.5], ["Ir", "8l", 0, 0.2514, 0.1676], ["Ga", "2d", 0.5, 0, 0.5], ["Ga", "4i", 0, 0, 0.3327], ["Ga", "4j", 0.5, 0, 0.1634]], "relaxed_in": "r²SCAN", "starting_structure": "a calculated one from the Alexandria database"}, "ground_state": {"method": "r²SCAN", "program": "dft", "energy_above_hull_meV_per_atom": 7}, "notes_on_the_results": {"notes": ["By their coarse meshes of k-points, the list's energies can be several meV off.", "The polarisation is averaged over about 0.1 eV, and is negative since it favours the minority spin.", "This is the lowest state found from seven collinear starts. The list's distances and energies, per Fe, are from rougher runs with fewer k-points, on the structure relaxed from parallel spins. With the two compared states relaxed and with the full k-points, the best other state of short period (spins opposed in none of the pairs at 4.27 Å, none at 6.04 Å and 2/3 at 7.40 Å) lies 19.9 meV per Fe higher. An order that turns over less often, as with two layers up and two down, or unevenly, as with one spin in four, lies closer to parallel spins, at +14.1 meV per Fe with the full k-points, but isn't counted as the best other state. The list leaves out further states, from +43 up."]}}